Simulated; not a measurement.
{"formula": "Ti5Ta2Pd", "space_group": "Fmm2", "property": "magnetic ground state among collinear orders", "method": {"name": "r²SCAN", "program": "dft", "known_error": "On metals with no moment on V to Ni or in an f shell in our tests, it told rightly whether a magnet has a net moment or is an antiferromagnet in 4 of 7, gave moments to 7 of 18 that have no magnetic order, and made weak magnets' moments several times too large. Its competing phases and elements may have used any of our builds. Put on one zero, their energies agreed within 0.13 meV per atom in nine of ten, but about one magnetic run in fifty ended in another state."}, "notes": ["The moments are spins alone, and a site's is that within a sphere whose radius is about 0.4 of its atom's shortest bond.", "A label such as Ti1 counts that element's sites, in the structure's order.", "The values with spin–orbit coupling rest on a further run, with no atom moved and the spins started along c. All the others leave it out.", "The polarisation is averaged over about 0.1 eV."], "caution": "Some of these results are doubtful; see the notes after them.", "values": {"magnetic_order": "ferromagnetic", "kind_of_order_is_decided_in_this_method": false, "net_moment_μB_per_formula_unit": 0.18, "magnetisation_T": 0.016, "site_moments_μB": {"Ti1": 0.24, "Ti2": -0.09, "Ti3": 0.1, "Ta": -0.06}, "spin_polarisation_at_fermi_level_percent": 5, "with_spin_orbit": {"sizes_of_spin_moments_μB": {"Ti": {"from": 0.1, "to": 0.26}}, "net_spin_moment_μB_per_formula_unit": 0.27}, "without_it_on_the_same_k_points": {"sizes_of_spin_moments_μB": {"Ti": {"from": 0.1, "to": 0.27}}, "net_spin_moment_μB_per_formula_unit": 0.31}, "list_of_orders": [{"order": "parallel spins", "energy_meV_per_magnetic_atom": 0}, {"order": "spins opposed in half of the Ti1–Ti1 pairs at 5.57 Å", "energy_meV_per_magnetic_atom": 1.0}, {"order": "spins opposed in all of the Ti1–Ti1 pairs at 5.57 Å", "energy_meV_per_magnetic_atom": 1.5}, {"order": "no moments", "energy_meV_per_magnetic_atom": 1.9}]}, "structure": {"cell": {"a": 6.432, "b": 9.084, "c": 9.189}, "sites": [["Ti", "4a", 0, 0, 0], ["Ti", "8b", 0.25, 0.25, 0.0303], ["Ti", "8d", 0.2418, 0, 0.2706], ["Ta", "8c", 0, 0.2398, 0.7856], ["Pd", "4a", 0, 0, 0.5261]], "relaxed_in": "r²SCAN", "starting_structure": "a calculated one from the Alexandria database"}, "ground_state": {"method": "r²SCAN", "program": "dft", "energy_above_hull_meV_per_atom": 104}, "notes_on_the_results": {"notes": ["By their coarse meshes of k-points, the list's energies can be several meV off.", "The magnetic order is undecided, since the lowest states are too close to rank with confidence. The values are for one of them. DFT often gives a metal weak moments that the real one lacks, so this one's may not be real.", "This is the lowest state found from six collinear starts. The list's distances and energies, per magnetic atom, are from rougher runs with fewer k-points, on the structure relaxed from parallel spins. With the two compared states relaxed and with the full k-points, the best other state lies 0.6 meV per magnetic atom higher. The atoms that count as magnetic here are 1/5 of the Ti.", "Its states at the Fermi level have no value with spin–orbit coupling, since the ground state and the further runs with it and without it don't all have the same net moment, which may or may not be the coupling's doing."]}}